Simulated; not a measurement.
{"series": "on α-cristobalite SiO₂(101) with 4.9 single silanols per nm²: first SiH₂I₂ binds at O–H and loses I as HI; and in this step HY replaces the grafted group's H with Y, releasing H₂", "what_changes": "the molecule HY", "about": "These values are gathered from the members' own records, and the series may have further members that aren't given here. A pair of members is compared in the methods that have both. The methods disagree on it if two put it in opposite orders, each by more than any stated margin, and it's otherwise too close to tell if one is within that margin. Signs are counted likewise. A percentage is null where the mean size is within the margin. Agreement between methods doesn't show that they're right.", "quantities": [{"quantity": "the barrier from the lowest earlier minimum on the surface to the saddle, in eV", "methods_and_checks": ["Plane-wave PAW DFT on slabs in VASP 6.6.1, with no zero-point terms. A learned potential proposed the structures, r²SCAN+rVV10 converged them, and any other method is a single point on those. This sort of step missed our check against measurements. Against 4 measured apparent activation energies, of silanes with silica's OH and of water with Al–CH₃, with zero-point terms added, r²SCAN+rVV10 was off by 0.27 eV on average (31% of their mean size), and too low in 2. On the same structures the error was 0.26 eV (30%) in HSE06-D3(BJ), 0.28 eV (33%) in rev-vdW-DF2, 0.48 eV (56%) in RPBE. Of 5 differences over 0.3 eV between those cases, r²SCAN+rVV10 had the right sign in 3, and was off by 0.45 eV (55%) on average. One reference was measured in supercritical CO₂, and one is our slope through two measured rates. No barrier of a metal precursor, or on a nitride, was checked. As a rough test of energies, one molecule's ligand exchanges in r²SCAN+rVV10 released this share of a whole cycle's measured heat, which includes the film's condensation: 72% for Al₂O₃. These checks, and any counts of repeated searches, are from calculations in our DFT code, another code. On our DFT code's structures for 81 cases, VASP's barriers and energies differed from that code's by a mean 0.016 eV in r²SCAN+rVV10 (1.4% of their mean size), by 0.009 eV or less in HSE06-D3(BJ) and RPBE (under 1%), and by 0.031 eV in rev-vdW-DF2 (3%). In the 38 quickest of 64 cases that were repeated whole, r²SCAN+rVV10's values differed by a median 0.013 eV (1%). But three of those searches ended with another path or site, and had values up to fourfold, or 1.5 eV, apart. RPBE has no dispersion term, so can put a state that dispersion binds, as it does a large adsorbed molecule, far too high. The methods' agreement is therefore also counted without it. A value “on a cluster” is a hybrid's on the slab, corrected to the named method on a cluster that is cut from it, and so isn't independent of that hybrid's."], "members": [{"member": "H₂O", "r²SCAN+rVV10": 1.19, "CCSD(T) on a cluster": 1.63, "HSE06-D3(BJ)": 1.34, "rev-vdW-DF2": 1.2, "RPBE": 1.41, "ωB97M-V on a cluster": 1.56}, {"member": "NH₃", "note": "Its own record lists a doubt.", "r²SCAN+rVV10": 1.55, "HSE06-D3(BJ)": 1.7, "rev-vdW-DF2": 1.43, "RPBE": 1.43}], "agreement": {"margin": 0.03, "all methods but CCSD(T) on a cluster and RPBE and ωB97M-V on a cluster": {"on_each_member's_sign": {"agree": 2, "disagree": 0}, "on_each_pair's_order": {"agree": 1, "disagree": 0}}, "all methods": {"on_each_member's_sign": {"agree": 2, "disagree": 0}, "on_each_pair's_order": {"agree": 0, "disagree": 0, "too_close_to_tell": 1}}, "HSE06-D3(BJ) against r²SCAN+rVV10": {"on_each_member's_sign": {"agree": 2, "disagree": 0}, "on_each_pair's_order": {"agree": 1, "disagree": 0}, "mean_difference": 0.15, "mean_absolute_difference_as_percent_of_the_mean_size": 10.9, "mean_absolute_difference_in_changes_between_members_as_percent_of_their_mean_size": 0.0}, "rev-vdW-DF2 against r²SCAN+rVV10": {"on_each_member's_sign": {"agree": 2, "disagree": 0}, "on_each_pair's_order": {"agree": 1, "disagree": 0}, "mean_difference": -0.055, "mean_absolute_difference_as_percent_of_the_mean_size": 4.7, "mean_absolute_difference_in_changes_between_members_as_percent_of_their_mean_size": 36.1}, "RPBE against r²SCAN+rVV10": {"on_each_member's_sign": {"agree": 2, "disagree": 0}, "on_each_pair's_order": {"agree": 0, "disagree": 0, "too_close_to_tell": 1}, "mean_difference": 0.05, "mean_absolute_difference_as_percent_of_the_mean_size": 12.4, "mean_absolute_difference_in_changes_between_members_as_percent_of_their_mean_size": 94.4}}}, {"quantity": "the largest rise on the whole way from the reactants to the products, any desorption included, in eV", "methods_and_checks": ["Plane-wave PAW DFT on slabs in VASP 6.6.1, with no zero-point terms. A learned potential proposed the structures, r²SCAN+rVV10 converged them, and any other method is a single point on those. This sort of step missed our check against measurements. Against 4 measured apparent activation energies, of silanes with silica's OH and of water with Al–CH₃, with zero-point terms added, r²SCAN+rVV10 was off by 0.27 eV on average (31% of their mean size), and too low in 2. On the same structures the error was 0.26 eV (30%) in HSE06-D3(BJ), 0.28 eV (33%) in rev-vdW-DF2, 0.48 eV (56%) in RPBE. Of 5 differences over 0.3 eV between those cases, r²SCAN+rVV10 had the right sign in 3, and was off by 0.45 eV (55%) on average. One reference was measured in supercritical CO₂, and one is our slope through two measured rates. No barrier of a metal precursor, or on a nitride, was checked. As a rough test of energies, one molecule's ligand exchanges in r²SCAN+rVV10 released this share of a whole cycle's measured heat, which includes the film's condensation: 72% for Al₂O₃. These checks, and any counts of repeated searches, are from calculations in our DFT code, another code. On our DFT code's structures for 81 cases, VASP's barriers and energies differed from that code's by a mean 0.016 eV in r²SCAN+rVV10 (1.4% of their mean size), by 0.009 eV or less in HSE06-D3(BJ) and RPBE (under 1%), and by 0.031 eV in rev-vdW-DF2 (3%). In the 38 quickest of 64 cases that were repeated whole, r²SCAN+rVV10's values differed by a median 0.013 eV (1%). But three of those searches ended with another path or site, and had values up to fourfold, or 1.5 eV, apart. RPBE has no dispersion term, so can put a state that dispersion binds, as it does a large adsorbed molecule, far too high. The methods' agreement is therefore also counted without it. A value “on a cluster” is a hybrid's on the slab, corrected to the named method on a cluster that is cut from it, and so isn't independent of that hybrid's."], "members": [{"member": "H₂O", "r²SCAN+rVV10": 1.19, "CCSD(T) on a cluster": 1.63, "HSE06-D3(BJ)": 1.34, "rev-vdW-DF2": 1.2, "RPBE": 1.41, "ωB97M-V on a cluster": 1.56}, {"member": "NH₃", "note": "Its own record lists a doubt.", "r²SCAN+rVV10": 1.55, "HSE06-D3(BJ)": 1.7, "rev-vdW-DF2": 1.43, "RPBE": 1.43}], "agreement": {"margin": 0.03, "all methods but CCSD(T) on a cluster and RPBE and ωB97M-V on a cluster": {"on_each_member's_sign": {"agree": 2, "disagree": 0}, "on_each_pair's_order": {"agree": 1, "disagree": 0}}, "all methods": {"on_each_member's_sign": {"agree": 2, "disagree": 0}, "on_each_pair's_order": {"agree": 0, "disagree": 0, "too_close_to_tell": 1}}, "HSE06-D3(BJ) against r²SCAN+rVV10": {"on_each_member's_sign": {"agree": 2, "disagree": 0}, "on_each_pair's_order": {"agree": 1, "disagree": 0}, "mean_difference": 0.15, "mean_absolute_difference_as_percent_of_the_mean_size": 10.9, "mean_absolute_difference_in_changes_between_members_as_percent_of_their_mean_size": 0.0}, "rev-vdW-DF2 against r²SCAN+rVV10": {"on_each_member's_sign": {"agree": 2, "disagree": 0}, "on_each_pair's_order": {"agree": 1, "disagree": 0}, "mean_difference": -0.055, "mean_absolute_difference_as_percent_of_the_mean_size": 4.7, "mean_absolute_difference_in_changes_between_members_as_percent_of_their_mean_size": 36.1}, "RPBE against r²SCAN+rVV10": {"on_each_member's_sign": {"agree": 2, "disagree": 0}, "on_each_pair's_order": {"agree": 0, "disagree": 0, "too_close_to_tell": 1}, "mean_difference": 0.05, "mean_absolute_difference_as_percent_of_the_mean_size": 12.4, "mean_absolute_difference_in_changes_between_members_as_percent_of_their_mean_size": 94.4}}}, {"quantity": "the saddle's energy from the gas, in eV", "methods_and_checks": ["Plane-wave PAW DFT on slabs in VASP 6.6.1, with no zero-point terms. A learned potential proposed the structures, r²SCAN+rVV10 converged them, and any other method is a single point on those. This sort of step missed our check against measurements. Against 4 measured apparent activation energies, of silanes with silica's OH and of water with Al–CH₃, with zero-point terms added, r²SCAN+rVV10 was off by 0.27 eV on average (31% of their mean size), and too low in 2. On the same structures the error was 0.26 eV (30%) in HSE06-D3(BJ), 0.28 eV (33%) in rev-vdW-DF2, 0.48 eV (56%) in RPBE. Of 5 differences over 0.3 eV between those cases, r²SCAN+rVV10 had the right sign in 3, and was off by 0.45 eV (55%) on average. One reference was measured in supercritical CO₂, and one is our slope through two measured rates. No barrier of a metal precursor, or on a nitride, was checked. As a rough test of energies, one molecule's ligand exchanges in r²SCAN+rVV10 released this share of a whole cycle's measured heat, which includes the film's condensation: 72% for Al₂O₃. These checks, and any counts of repeated searches, are from calculations in our DFT code, another code. On our DFT code's structures for 81 cases, VASP's barriers and energies differed from that code's by a mean 0.016 eV in r²SCAN+rVV10 (1.4% of their mean size), by 0.009 eV or less in HSE06-D3(BJ) and RPBE (under 1%), and by 0.031 eV in rev-vdW-DF2 (3%). In the 38 quickest of 64 cases that were repeated whole, r²SCAN+rVV10's values differed by a median 0.013 eV (1%). But three of those searches ended with another path or site, and had values up to fourfold, or 1.5 eV, apart. RPBE has no dispersion term, so can put a state that dispersion binds, as it does a large adsorbed molecule, far too high. The methods' agreement is therefore also counted without it. A value “on a cluster” is a hybrid's on the slab, corrected to the named method on a cluster that is cut from it, and so isn't independent of that hybrid's."], "members": [{"member": "H₂O", "r²SCAN+rVV10": 0.46, "CCSD(T) on a cluster": 0.91, "HSE06-D3(BJ)": 0.61, "rev-vdW-DF2": 0.52, "RPBE": 1.03, "ωB97M-V on a cluster": 0.84}, {"member": "NH₃", "note": "Its own record lists a doubt.", "r²SCAN+rVV10": 0.58, "CCSD(T) on a cluster": 0.98, "HSE06-D3(BJ)": 0.7, "rev-vdW-DF2": 0.56, "RPBE": 1.04, "ωB97M-V on a cluster": 0.94}], "agreement": {"margin": 0.03, "all methods but CCSD(T) on a cluster and RPBE and ωB97M-V on a cluster": {"on_each_member's_sign": {"agree": 2, "disagree": 0}, "on_each_pair's_order": {"agree": 1, "disagree": 0}}, "all methods": {"on_each_member's_sign": {"agree": 2, "disagree": 0}, "on_each_pair's_order": {"agree": 0, "disagree": 0, "too_close_to_tell": 1}}, "HSE06-D3(BJ) against r²SCAN+rVV10": {"on_each_member's_sign": {"agree": 2, "disagree": 0}, "on_each_pair's_order": {"agree": 1, "disagree": 0}, "mean_difference": 0.135, "mean_absolute_difference_as_percent_of_the_mean_size": 26.0, "mean_absolute_difference_in_changes_between_members_as_percent_of_their_mean_size": 25.0}, "rev-vdW-DF2 against r²SCAN+rVV10": {"on_each_member's_sign": {"agree": 2, "disagree": 0}, "on_each_pair's_order": {"agree": 1, "disagree": 0}, "mean_difference": 0.02, "mean_absolute_difference_as_percent_of_the_mean_size": 7.7, "mean_absolute_difference_in_changes_between_members_as_percent_of_their_mean_size": 66.7}, "CCSD(T) on a cluster against r²SCAN+rVV10": {"on_each_member's_sign": {"agree": 2, "disagree": 0}, "on_each_pair's_order": {"agree": 1, "disagree": 0}, "mean_difference": 0.425, "mean_absolute_difference_as_percent_of_the_mean_size": 81.7, "mean_absolute_difference_in_changes_between_members_as_percent_of_their_mean_size": 41.7}, "RPBE against r²SCAN+rVV10": {"on_each_member's_sign": {"agree": 2, "disagree": 0}, "on_each_pair's_order": {"agree": 0, "disagree": 0, "too_close_to_tell": 1}, "mean_difference": 0.515, "mean_absolute_difference_as_percent_of_the_mean_size": 99.0, "mean_absolute_difference_in_changes_between_members_as_percent_of_their_mean_size": 91.7}, "ωB97M-V on a cluster against r²SCAN+rVV10": {"on_each_member's_sign": {"agree": 2, "disagree": 0}, "on_each_pair's_order": {"agree": 1, "disagree": 0}, "mean_difference": 0.37, "mean_absolute_difference_as_percent_of_the_mean_size": 71.2, "mean_absolute_difference_in_changes_between_members_as_percent_of_their_mean_size": 16.7}}}, {"quantity": "the adsorption energy, in eV", "methods_and_checks": ["Plane-wave PAW DFT on slabs in VASP 6.6.1, with no zero-point terms. A learned potential proposed the structures, r²SCAN+rVV10 converged them, and any other method is a single point on those. This sort of step missed our check against measurements. Against 4 measured apparent activation energies, of silanes with silica's OH and of water with Al–CH₃, with zero-point terms added, r²SCAN+rVV10 was off by 0.27 eV on average (31% of their mean size), and too low in 2. On the same structures the error was 0.26 eV (30%) in HSE06-D3(BJ), 0.28 eV (33%) in rev-vdW-DF2, 0.48 eV (56%) in RPBE. Of 5 differences over 0.3 eV between those cases, r²SCAN+rVV10 had the right sign in 3, and was off by 0.45 eV (55%) on average. One reference was measured in supercritical CO₂, and one is our slope through two measured rates. No barrier of a metal precursor, or on a nitride, was checked. As a rough test of energies, one molecule's ligand exchanges in r²SCAN+rVV10 released this share of a whole cycle's measured heat, which includes the film's condensation: 72% for Al₂O₃. These checks, and any counts of repeated searches, are from calculations in our DFT code, another code. On our DFT code's structures for 81 cases, VASP's barriers and energies differed from that code's by a mean 0.016 eV in r²SCAN+rVV10 (1.4% of their mean size), by 0.009 eV or less in HSE06-D3(BJ) and RPBE (under 1%), and by 0.031 eV in rev-vdW-DF2 (3%). In the 38 quickest of 64 cases that were repeated whole, r²SCAN+rVV10's values differed by a median 0.013 eV (1%). But three of those searches ended with another path or site, and had values up to fourfold, or 1.5 eV, apart. RPBE has no dispersion term, so can put a state that dispersion binds, as it does a large adsorbed molecule, far too high. The methods' agreement is therefore also counted without it. A value “on a cluster” is a hybrid's on the slab, corrected to the named method on a cluster that is cut from it, and so isn't independent of that hybrid's."], "members": [{"member": "H₂O", "r²SCAN+rVV10": -0.74, "CCSD(T) on a cluster": -0.72, "HSE06-D3(BJ)": -0.72, "rev-vdW-DF2": -0.68, "RPBE": -0.38, "ωB97M-V on a cluster": -0.72}, {"member": "NH₃", "note": "Its own record lists a doubt.", "r²SCAN+rVV10": -0.97, "HSE06-D3(BJ)": -1.0, "rev-vdW-DF2": -0.87, "RPBE": -0.39}], "agreement": {"margin": 0.03, "all methods but CCSD(T) on a cluster and RPBE and ωB97M-V on a cluster": {"on_each_member's_sign": {"agree": 2, "disagree": 0}, "on_each_pair's_order": {"agree": 1, "disagree": 0}}, "all methods": {"on_each_member's_sign": {"agree": 2, "disagree": 0}, "on_each_pair's_order": {"agree": 0, "disagree": 0, "too_close_to_tell": 1}}, "HSE06-D3(BJ) against r²SCAN+rVV10": {"on_each_member's_sign": {"agree": 2, "disagree": 0}, "on_each_pair's_order": {"agree": 1, "disagree": 0}, "mean_difference": -0.005, "mean_absolute_difference_as_percent_of_the_mean_size": 2.9, "mean_absolute_difference_in_changes_between_members_as_percent_of_their_mean_size": 21.7}, "rev-vdW-DF2 against r²SCAN+rVV10": {"on_each_member's_sign": {"agree": 2, "disagree": 0}, "on_each_pair's_order": {"agree": 1, "disagree": 0}, "mean_difference": 0.08, "mean_absolute_difference_as_percent_of_the_mean_size": 9.4, "mean_absolute_difference_in_changes_between_members_as_percent_of_their_mean_size": 17.4}, "RPBE against r²SCAN+rVV10": {"on_each_member's_sign": {"agree": 2, "disagree": 0}, "on_each_pair's_order": {"agree": 0, "disagree": 0, "too_close_to_tell": 1}, "mean_difference": 0.47, "mean_absolute_difference_as_percent_of_the_mean_size": 55.0, "mean_absolute_difference_in_changes_between_members_as_percent_of_their_mean_size": 95.7}}}, {"quantity": "the reaction energy, in eV", "methods_and_checks": ["Plane-wave PAW DFT on slabs in VASP 6.6.1, with no zero-point terms. A learned potential proposed the structures, r²SCAN+rVV10 converged them, and any other method is a single point on those. This sort of step missed our check against measurements. Against 4 measured apparent activation energies, of silanes with silica's OH and of water with Al–CH₃, with zero-point terms added, r²SCAN+rVV10 was off by 0.27 eV on average (31% of their mean size), and too low in 2. On the same structures the error was 0.26 eV (30%) in HSE06-D3(BJ), 0.28 eV (33%) in rev-vdW-DF2, 0.48 eV (56%) in RPBE. Of 5 differences over 0.3 eV between those cases, r²SCAN+rVV10 had the right sign in 3, and was off by 0.45 eV (55%) on average. One reference was measured in supercritical CO₂, and one is our slope through two measured rates. No barrier of a metal precursor, or on a nitride, was checked. As a rough test of energies, one molecule's ligand exchanges in r²SCAN+rVV10 released this share of a whole cycle's measured heat, which includes the film's condensation: 72% for Al₂O₃. These checks, and any counts of repeated searches, are from calculations in our DFT code, another code. On our DFT code's structures for 81 cases, VASP's barriers and energies differed from that code's by a mean 0.016 eV in r²SCAN+rVV10 (1.4% of their mean size), by 0.009 eV or less in HSE06-D3(BJ) and RPBE (under 1%), and by 0.031 eV in rev-vdW-DF2 (3%). In the 38 quickest of 64 cases that were repeated whole, r²SCAN+rVV10's values differed by a median 0.013 eV (1%). But three of those searches ended with another path or site, and had values up to fourfold, or 1.5 eV, apart. RPBE has no dispersion term, so can put a state that dispersion binds, as it does a large adsorbed molecule, far too high. The methods' agreement is therefore also counted without it. A value “on a cluster” is a hybrid's on the slab, corrected to the named method on a cluster that is cut from it, and so isn't independent of that hybrid's."], "members": [{"member": "H₂O", "r²SCAN+rVV10": -1.34, "HSE06-D3(BJ)": -1.18, "rev-vdW-DF2": -1.26, "RPBE": -0.98}, {"member": "NH₃", "note": "Its own record lists a doubt.", "r²SCAN+rVV10": -0.9, "CCSD(T) on a cluster": -0.83, "HSE06-D3(BJ)": -0.81, "rev-vdW-DF2": -0.87, "RPBE": -0.58, "ωB97M-V on a cluster": -0.82}], "agreement": {"margin": 0.03, "all methods but RPBE and CCSD(T) on a cluster and ωB97M-V on a cluster": {"on_each_member's_sign": {"agree": 2, "disagree": 0}, "on_each_pair's_order": {"agree": 1, "disagree": 0}}, "all methods": {"on_each_member's_sign": {"agree": 2, "disagree": 0}, "on_each_pair's_order": {"agree": 1, "disagree": 0}}, "HSE06-D3(BJ) against r²SCAN+rVV10": {"on_each_member's_sign": {"agree": 2, "disagree": 0}, "on_each_pair's_order": {"agree": 1, "disagree": 0}, "mean_difference": 0.125, "mean_absolute_difference_as_percent_of_the_mean_size": 11.2, "mean_absolute_difference_in_changes_between_members_as_percent_of_their_mean_size": 15.9}, "rev-vdW-DF2 against r²SCAN+rVV10": {"on_each_member's_sign": {"agree": 2, "disagree": 0}, "on_each_pair's_order": {"agree": 1, "disagree": 0}, "mean_difference": 0.055, "mean_absolute_difference_as_percent_of_the_mean_size": 4.9, "mean_absolute_difference_in_changes_between_members_as_percent_of_their_mean_size": 11.4}, "RPBE against r²SCAN+rVV10": {"on_each_member's_sign": {"agree": 2, "disagree": 0}, "on_each_pair's_order": {"agree": 1, "disagree": 0}, "mean_difference": 0.34, "mean_absolute_difference_as_percent_of_the_mean_size": 30.4, "mean_absolute_difference_in_changes_between_members_as_percent_of_their_mean_size": 9.1}}}]}